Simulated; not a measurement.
{"formula": "Mg2Au2Sn", "space_group": "P4/mbm", "property": "Mössbauer parameters", "of": {"nucleus": "197Au"}, "method": {"name": "r²SCAN", "program": "dft", "known_error": "Those of linear gold(I) were 11 to 38% too small, and those of square-planar gold(III) up to 1.9 mm/s off, most of all where the measured one is near zero."}, "notes": ["Spin–orbit coupling is left out, which can move the gradients at and beside Au and Sn. In our tests it moved some heavy elements' by next to nothing, and Bi's in Bi₂Se₃ by over half.", "Where the asymmetry is near 1, the signs and Vzz's axis say little.", "The line was fitted to shifts from −1.47 to +2.45 mm/s, so one outside that range may be further off."], "values": {"sites": {"Au": {"isomer_shift_mm_per_s": null, "quadrupole_splitting_mm_per_s": -1.07, "Vzz_1e21_V_per_m2": -8.99, "asymmetry": 0.86, "Vzz_axis": "at right angles to c (towards a neighbouring Au)"}}}, "structure": {"cell": {"a": 7.747, "c": 3.249}, "sites": [["Mg", "4g", 0.1594, 0.6594, 0], ["Au", "4h", 0.3641, 0.8641, 0.5], ["Sn", "2b", 0, 0, 0.5]], "relaxed_in": "r²SCAN", "starting_structure": "a calculated one from the Alexandria database"}, "ground_state": {"method": "r²SCAN", "program": "dft", "energy_above_hull_meV_per_atom": 90, "magnetic_order": "none"}, "notes_on_the_results": {"notes": ["The parameters are for atoms at rest. Velocities are for the γ ray of 77.3 keV. The splitting has the sign of eQVzz, for the ground level's tabulated quadrupole moment Q of +547 mb (Stone, IAEA, INDC(NDS)-0833, 2021).", "At Au the isomer shift comes out as +4.89 mm/s.", "At Au, a coarser mesh of k-points changes the quadrupole splitting by 0.07 mm/s.", "By Löwdin's projections in the DFT code, Au's d orbitals hold 9.79 electrons, and dxy + dx²−y² − (dxz + dyz)/2 − dz² is 0.00, with z along the axis of Vzz. These counts move charge from anions to cations, so they compare only between sites with like neighbours, and to about 0.03 electron. A positive imbalance makes Vzz more positive, but uneven p orbitals, which aren't counted, often outweigh it.", "The isomer shift is against a source in Pt, from the density at the nucleus by a straight line that is fitted to the measured shifts of 12 sites. It misses those by nearly a fifth of their range, so the shift isn't given as a value."]}, "run_times": {"this_property": ["r²SCAN single point with electric field gradients (10 atoms, 2,106 k-points): 60 s on 4 vCPUs (Intel Xeon).", "r²SCAN single point with electric field gradients on a coarser k-mesh as a check (10 atoms, 980 k-points): 48 s on 4 vCPUs (Intel Xeon).", "r²SCAN single point (10 atoms, 450 k-points): 32 s on 4 vCPUs (Intel Xeon).", "Together these used 9.3 vCPU-minutes."]}}